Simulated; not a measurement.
{"formula": "Hf9Mo4As", "space_group": "P6_3/mmc", "property": "Bader charges", "method": {"name": "r²SCAN, with Bader's analysis of the density", "program": "our DFT code", "known_error": "In our tests on over 100 crystals, our DFT code's and VASP's mean charges of an element differed by 0.01 e in the median, and by about 0.3 e at most, in perchlorates, where our DFT code's match a calculation with all the electrons."}, "notes": ["Sites are numbered by element in the order of the structure's list, and are given only where an element's atoms differ by 0.05 e or more.", "A Bader charge is not an oxidation state: in a salt it's usually smaller, and in an alloy it also counts how the atoms share the space.", "Our own script averages the atoms' charges, and gives any maximum of the density on a bond between two like atoms of a non-metal or metalloid to those atoms.", "Electrons between the atoms, as in an electride, count as an atom's unless the density has a maximum there.", "The values leave out spin–orbit coupling."], "values": {"mean_charges_e": {"Hf": 0.82, "Mo": -1.35, "As": -2.02}, "charges_of_unlike_sites_e": {"Hf1": 0.63, "Hf2": 0.92, "Mo1": -0.78, "Mo2": -1.54}, "mean_basin_volumes_Å3": {"Hf": 18.6, "Mo": 22.2, "As": 25.1}}, "structure": {"cell": {"a": 8.673, "c": 8.631}, "sites": [["Hf", "6h", 0.5405, 0.081, 0.25], ["Hf", "12k", 0.1958, 0.3916, 0.0444], ["Mo", "2a", 0, 0, 0], ["Mo", "6h", 0.8905, 0.781, 0.25], ["As", "2c", "1/3", "2/3", 0.25]], "relaxed_in": "r²SCAN", "starting_structure": "a calculated one from the Materials Project"}, "ground_state": {"method": "r²SCAN", "program": "our DFT code", "energy_above_hull_meV_per_atom": 0, "magnetic_order": "none"}, "run_times": {"this_property": ["Our DFT code, r²SCAN single point with Bader charges (28 atoms, 6×6×6 k-mesh): 80 s on 16 vCPUs (AMD EPYC)."]}}